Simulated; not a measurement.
{"step": "Ni(CH2CHCH2)(Cp)* → Ni(CH2CHCH2)* + (Cp)*", "covered_by": "CH2CHCH2*, 2 in the cell, or 1.7 a nm²", "abbreviations": {"Cp": "cyclopentadienyl, C5H5"}, "face": "NiSi(111)", "about": "Part of a network of reactions for the thermal atomic layer deposition of NiSi on itself. The slab was cut from the crystal at rev-vdW-DF2's lattice (a = 5.156, b = 3.364, c = 5.600 Å), and is 8.2 Å thick, with its lowest 57% of atoms held and Ni and Si outermost. In rev-vdW-DF2 it had the lowest surface energy, by only 1 to 3%, of 39 endings of 9 low-index faces that aren't polar, each in its smallest cell, at chemical potentials midway between those of the film's equilibria with its two neighbouring solids. In rev-vdW-DF2's tests of this slab with Cl, CO and an adatom, a finer k-mesh than the energies' moved an energy of adsorption by up to 0.01 eV (0.8%), a wider cell (where the site was the same) by 0.009 eV (0.7%), and more held layers by 0.03 eV (2.3%), where the percentages are of those energies' mean size.", "method": "Plane-wave PAW DFT in our DFT code. rev-vdW-DF2 made the structures and vibrations, from starts that learned potentials proposed, and r²SCAN+rVV10, optB88-vdW and RPBE are single points on those structures. optB88-vdW is close kin to rev-vdW-DF2, so their agreement shows little. RPBE has no dispersion, so it binds large fragments too weakly, to the slab and to each other. A star marks what is adsorbed. Energies are electronic, with no zero-point energy unless they say so. PET-MAD ran with D3 dispersion. The slab is Ni42Si48, with its lowest 51 atoms held, in a cell of 1.16 nm² by 27.5 Å, with a dipole correction. Its k-mesh is 2×2 shifted for structures and 3×3 shifted for energies, which are extrapolated from a Gaussian smearing of 0.2 eV. Each energy had a search for lower electronic states. rev-vdW-DF2's also tested for a magnet, and the other methods have spin only where it found one. In a bond or a structure the slab's atoms are marked (s) and the layer's (l), and z is from the slab's highest atom under the layer alone. Atoms count as bonded within 1.22 times the sum of their covalent radii plus 0.1 Å, and hollows of different stacking aren't told apart. Wavenumbers are with the slab held still, so by the reduced mass the stretch of a bond to one of its atoms is too low, by up to about half where that atom is much the lighter. The layer is held still too, so the stretch of a heavy atom's bond to one of its light atoms can be several times too low. The layer's copies are spectators, and whatever the equation names is added to them. Every structure has that same count, which stay whole on the slab but are arranged anew, and its energy is taken against the layer alone, as its own search arranged it, which needn't be the lowest way. What is added can squeeze the spectators into the rest of a small cell, which can cost more than on a wide face at this coverage. Only a metal atom that is added, bare or in a complex, may bond to spectators, and not if one of its ligands is their like. Any other bond to one counts as another species, and so as another step. Whether such a layer would form, or last at a process's temperature, isn't tested here. Each reactant and product is at its lowest found, in a cell of its own with the whole layer. But Ni(CH2CHCH2)(Cp)* was sought by landing the free molecule, so a lower form may lie behind a barrier. A path may pass through such a form, and the values still count from the given one.", "the_layer_alone_in_rev-vdW-DF2": {"copies_by_their_bonds": {"C to 1 Si (×3)": 2}}, "search": "The learned potential PET-MAD began 32 scans, tried tops in 48 further arrangements of the spectators, and refined the lowest. A further search put DFT's top on the clean face among the spectators. Another search began from a low pose of Ni(CH2CHCH2)(Cp)* that DFT had relaxed. DFT tried only the lowest few paths, and a lower one may exist. Moves between sites, of the spectators too, are taken to be faster than the step.", "known_errors": ["Against 15 barriers of small molecules on Ru, Rh, Ir and NiAl, derived from measurements (three are those of functionals that match molecular beams, one of them RPBE), the mean absolute error was 0.41 eV (46% of the mean size) in rev-vdW-DF2, 0.50 (55%) in r²SCAN+rVV10, 0.35 (39%) in optB88-vdW and 0.16 (18%) in RPBE. On average rev-vdW-DF2 put the 7 from the gas 0.56 eV (77%) too low, the 5 splittings on the surface 0.29 eV (31%) too low and the 3 recombinations 0.28 eV (22%) too high. In rev-vdW-DF2, 29 differences between them of over 0.2 eV (0.87 on average) were 58% off, and 86% had the right sign. So rev-vdW-DF2 missed our pass mark (0.2 eV and 25%, with differences under 50% off and 85% right in sign). RPBE met it. Trends between faces are barely tested. No measured case had a halogen, a precursor or a large ligand, or was on Mo or a silicide.", "In all 26 whole reactions that were checked against tabulated enthalpies (of metal halides, carbonyls and RuO₄), all four methods put the way from the gaseous precursor to the film too far uphill, by a mean 1.6 to 1.9 eV a molecule (47% to 57% of the mean size). Their spread doesn't show this error, and how it's shared among the steps is unknown.", "That check is of clean faces. Among spectators only two values were checked, water's binding among O on Ru and CO's barrier to burning among O on Rh (with 0.44 of a layer, against the measured 0.5), and the mean absolute error was 0.18 eV (20% of the mean size) in rev-vdW-DF2, 0.33 (37%) in r²SCAN+rVV10, 0.18 (21%) in optB88-vdW and 0.27 (30%) in RPBE. These are too few for a pass.", "A lower arrangement may exist. A fragment that is no step's reactant has seldom had such a start.", "Of 161 random states and tops on covered faces, a search twice as long from another seed found one lower by over 0.1 eV for 29 (18%), by 1.12 eV at most, and only a higher one for 25. It found one for 1 of the 2 that had none.", "In 14 random cases with no spin in the narrower cells, VASP's r²SCAN+rVV10 gave the saddles' heights over their two ends within 0.008 eV of this program's on average (1.0% of their mean size), and 0.04 eV at worst."], "outcome": "On the lowest proposed path DFT found no saddle, and its products relaxed straight back to the reactants. The path may rise further, so the barrier is a lower bound for it. The top is no stationary point: DFT relaxed it with its reacting coordinates held where PET-MAD's path was highest, and with springs on any other bond within the adsorbate that was about to part.", "top_above_the_reactants_eV": {"covered": {"rev-vdW-DF2": 0.28, "r²SCAN+rVV10": 0.26, "optB88-vdW": 0.29, "RPBE": 0.43, "range": "0.17 eV, 54% of their mean size (0.03 eV without RPBE)"}, "clean": {"rev-vdW-DF2": 0.38, "r²SCAN+rVV10": 0.4, "optB88-vdW": 0.41, "RPBE": 0.43}}, "top_above_the_free_molecule_eV": {"covered": {"rev-vdW-DF2": -1.58, "r²SCAN+rVV10": -1.77, "optB88-vdW": -1.72, "RPBE": 0.16, "range": "1.93 eV, 148% of their mean size (0.19 eV without RPBE)", "signs": "differ, but only by RPBE's"}, "clean": {"rev-vdW-DF2": -1.54, "r²SCAN+rVV10": -1.75, "optB88-vdW": -1.63, "RPBE": -0.14}}, "entrance": "PET-MAD pressed the molecule through the layer onto the slab and lifted it off in several ways, and DFT relaxed only the highest point of the lowest one or two, with the height of its centre held and springs that keep its bonds from stretching far, which can raise it. A point whose layer then moved by over 0.8 Å is passed over, so the easiest way in may be lower. It lay 4.6 Å from the slab, and at -0.27 eV against the free molecule in rev-vdW-DF2. So no clear barrier over the gas was seen, but the potential may hide one further in.", "rates": {"about": "By transition-state theory, at kT/h over the highest in free energy of the top and the two sides, with no tunnelling, diffusion or count of equivalent paths. Where two fragments meet, a constant is per site, and is to be multiplied by both coverages. The adsorbate's atoms vibrate harmonically on a rigid slab, with imaginary modes and those under 50 cm⁻¹ raised to that, which understates the entropy of what is loosely bound. They leave out the layer's own vibrations and the entropy of its arrangements. The products apart have no energy here, so no rise to them is counted.", "°C": [200, 300, 400], "forward": {"rev-vdW-DF2_zero_point_change_to_the_top_eV": 0.0, "rev-vdW-DF2_prefactor_over_the_top_at_300_°C_per_s": "4.5e+11", "log10_rate_constant_per_s": {"rev-vdW-DF2": [8.6, 9.2, 9.5], "r²SCAN+rVV10": [8.9, 9.4, 9.7], "optB88-vdW": [8.6, 9.1, 9.5], "RPBE": [7.0, 7.8, 8.4], "range": [1.9, 1.6, 1.3], "range_without_RPBE": [0.3, 0.3, 0.2]}}, "from_the_gas": {"about": "Of an ideal gas that is trapped at every collision, and then either leaves or takes this step, on 15 sites a nm². It assumes a free way to where the path begins, which may be a ready hole in the layer, so the real chance may be orders of magnitude lower.", "collisions_per_site_and_s_at_10_Pa": [6300.0, 5700.0, 5300.0], "log10_chance_per_collision_if_the_way_in_is_free": {"rev-vdW-DF2": [0.0, 0.0, 0.0], "r²SCAN+rVV10": [0.0, 0.0, 0.0], "optB88-vdW": [0.0, 0.0, 0.0], "RPBE": [-8.5, -8.0, -7.7], "range": [8.5, 8.0, 7.7], "range_without_RPBE": [0.0, 0.0, 0.0]}}}, "in_rev-vdW-DF2": {"apart": {"Ni(CH2CHCH2)(Cp)*": "Ni to 3 Si; C to 1 Si"}, "along_the_path": {"before": {"eV_against_the_top_on_the_structures_mesh": -0.29, "parting_Ni1–C12_Å": 2.07, "bonded": "Ni to 3 Si; C to 1 Si"}, "top": {"eV_against_the_top_on_the_structures_mesh": 0.0, "parting_Ni1–C12_Å": 2.78, "bonded": "Ni to 2 Ni and 3 Si; C to 1 Si (×2)"}}, "at_the_top": {"bonds_to_the_slab_Å": {"Ni1–Si(s)": [2.19, 2.24, 2.34], "Ni1–Ni(s)": [2.56, 2.58], "C2–Si(s)": [1.95], "C12–Si(s)": [2.03]}, "own_bonds_Å": {"Ni1–C5": 2.05, "C2–C5": 1.5, "Ni1–C7": 2.11, "C5–C7": 1.39, "C10–C12": 1.49, "C12–C14": 1.48, "C14–C16": 1.37, "C10–C18": 1.36, "C16–C18": 1.45}, "bader_charge_e": -1.45, "bader_charges_e": {"Ni1": -0.19, "C2": -0.57, "C5": -0.12, "C7": -0.14, "C10": -0.07, "C12": -0.53, "C14": -0.07, "C16": -0.05, "C18": -0.05}, "work_function_eV": {"the_layer_alone": 4.2, "with_it": 4.03}, "wavenumbers_cm-1": "48 82 107 120 133 161 164 183 192 199 230 239 339 399 429 490 549 605 659 703 711 720 806 808 859 876 880 897 902 907 956 989 994 1016 1053 1068 1099 1138 1159 1220 1268 1356 1365 1378 1434 1487 1532 2949 2954 3009 3019 3036 3097 3106 3118 3126 3136", "to_the_nearest_spectators_Å": ["H13–H(l) 1.82", "H4–H(l) 2.12"], "structure_Å": "Ni1 0.00 0.00 0.92; C2 1.88 1.65 2.07; H3 2.82 1.18 2.40; H4 1.91 2.72 2.32; C5 0.67 0.95 2.61; H6 0.81 0.12 3.31; C7 -0.61 1.42 2.36; H8 -1.46 1.03 2.91; H9 -0.75 2.38 1.86; C10 -1.55 -1.55 2.85; H11 -2.49 -1.16 2.45; C12 -0.65 -2.44 2.08; H13 -1.25 -3.29 1.72; C14 0.42 -2.80 3.04; H15 1.27 -3.44 2.80; C16 0.16 -2.19 4.23; H17 0.78 -2.25 5.13; C18 -1.07 -1.43 4.12; H19 -1.53 -0.87 4.93; Ni(s) 0.22 0.24 -1.64; Si(s) -1.74 0.39 -0.35; Si(s) 0.07 -2.12 0.21; Ni(s) 2.04 -0.99 -0.28; Si(s) 1.75 1.34 0.15; H(l) -0.73 -4.89 2.43; H(l) 1.80 4.84 2.31"}}, "notes": ["Ni(CH2CHCH2)(Cp)* is bound differently on the clean face (Ni to 1 Si; C to 1 Si), so the two faces' values are of unlike states.", "On the clean face, the reactants are still whole on both sides of the saddle, so it only changes how they're bound.", "The two faces' tops are bound in unlike ways, so their difference includes a change of path."], "run_times": ["a search for a fragment's layers with the learned potential PET-MAD (154 atoms): 4,420 s on 16 vCPUs (AMD EPYC).", "anneals by molecular dynamics, and relaxations with a learned potential, and not DFT (106 atoms): 54 s on one shared H100.", "relaxations with a learned potential, and not DFT (106 atoms): 1 s on one shared H100.", "rev-vdW-DF2 relaxation of a slab in our DFT code, 3 runs (106 atoms): 80 to 127 s each on 16 vCPUs (AMD EPYC).", "rev-vdW-DF2 single point on a slab in our DFT code, with a search for lower electronic states, 3 runs (106 to 125 atoms): 76 to 421 s each on 16 vCPUs (AMD EPYC, Intel Xeon).", "a search for a fragment's poses with the learned potential PET-MAD (109 atoms): 1,691 s on 16 vCPUs (AMD EPYC).", "a search for a step's saddles with the learned potential PET-MAD, 4 runs (109 to 125 atoms): 1,575 to 5,462 s each on 16 vCPUs (AMD EPYC, Intel Xeon).", "a search for a fragment's poses among spectators with the learned potential PET-MAD (125 atoms): 1,838 s on 16 vCPUs (Intel Xeon).", "rev-vdW-DF2 search for a saddle and its ends in our DFT code, with the learned potential PET-MAD choosing the steps, 2 runs (125 atoms): 1,071 to 1,172 s each on 16 vCPUs (AMD EPYC, Intel Xeon).", "r²SCAN+rVV10 single point on a slab in our DFT code, with a search for lower electronic states, 2 runs (106 to 125 atoms): 193 to 275 s each on 16 vCPUs (AMD EPYC, Intel Xeon).", "optB88-vdW single point on a slab in our DFT code, with a search for lower electronic states, 2 runs (106 to 125 atoms): 52 to 99 s each on 16 vCPUs (AMD EPYC).", "RPBE single point on a slab in our DFT code, with a search for lower electronic states, 2 runs (106 to 125 atoms): 51 to 72 s each on 16 vCPUs (AMD EPYC).", "rev-vdW-DF2 relaxation of a held top in our DFT code, with the learned potential PET-MAD choosing the steps (125 atoms): 89 s on 16 vCPUs (AMD EPYC).", "rev-vdW-DF2 force constants of an adsorbate by finite differences in our DFT code, 4 runs (125 atoms): 552 to 1,883 s each on 16 vCPUs (AMD EPYC, Intel Xeon)."]}